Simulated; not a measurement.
{"formula": "Y2In2Ga", "space_group": "C2/m", "property": "optical response and colour of a metal", "method": {"name": "r²SCAN", "program": "dft", "known_error": "In our tests on 21 metals, its reflectance near 633 nm missed the measured one by 4 percentage points in the median, but by 19 to 28 in copper, TiN and AuAl₂, and in an earlier test by 38 in VN."}, "notes": ["The spectrum is that of independent particles, without local fields or spin–orbit coupling. The free electrons' damping isn't calculated, but taken as 0.1 eV. The transitions between bands are smeared by 0.1 eV, and their lifetimes, which would smooth peaks and dips, are left out.", "A reflectance is a flat surface's at normal incidence, and the colour is that of its mirror reflection in daylight. They and ε are means over polarisations. The film is free-standing and has that mean ε, and the sunlight is AM1.5G. The sphere is far smaller than the wavelength, and a value for a range is a mean over photon energy.", "The lowest plasmon is taken as the first energy at which ε₁ rises through zero with an ε₂ under 2, or under 5 if that zero is sharp. The strongest peak of energy loss can lie far higher. Over 8 eV ε₁ often grazes zero, so the plasmon can be many eV wide, and another zero could have counted. Its energy hasn't been tested against measurement."], "structure": {"cell": {"a": 11.225, "b": 4.462, "c": 11.002, "beta": 115.31}, "sites": [["Y", "4i", 0.0098, 0, 0.1792], ["Y", "4i", 0.1816, 0, 0.6111], ["In", "4i", 0.3466, 0, 0.9446], ["In", "4i", 0.4571, 0, 0.6074], ["Ga", "4i", 0.2957, 0, 0.1825]], "relaxed_in": "r²SCAN", "starting_structure": "a calculated one from the Alexandria database"}, "values": {"unscreened_plasma_energy_of_free_electrons_eV": 3.05, "least_unscreened_plasma_energy_over_polarisations_eV": 2.82, "polarisation_of_plasmon_and_onset": "in the direction in which the crystal conducts best", "lowest_plasmon_eV": 12.83, "interband_onset_eV": null, "reflectance_percent": {"450 nm": 49, "550 nm": 53, "633 nm": 52, "650 nm": 51}, "permittivity_at_633_nm": {"ε1": 3.5, "ε2": 21}, "interband_ε2": {"0.5 eV": 67, "0.75 eV": 30, "1 eV": 27, "1.25 eV": 23, "1.5 eV": 18, "2 eV": 21, "3 eV": 15, "5 eV": 8.4}, "colour_CIELAB": {"L*": 77, "a*": 0, "b*": 3, "C*": 3}, "sunlight_absorbed_by_an_opaque_piece_percent": 46, "daylight_through_a_10_nm_film_percent": 25, "width_of_hyperbolic_range_eV": 0.0, "absorption_of_a_small_sphere_in_water_um2_per_um3": {"400 to 700 nm": 15, "700 to 1350 nm": 6.3}, "mean_interband_ε2_from_800_to_2500_nm": 29}, "ground_state": {"method": "r²SCAN", "program": "dft", "energy_above_hull_meV_per_atom": 67, "magnetic_order": "none"}, "notes_on_the_results": {"notes": ["The free electrons' plasma energy is 3.05 eV (3.5 at 8° from c, 2.8 along b and 2.8 nearly perpendicular to the bc plane). The plasmon is given for light polarised in the direction in which the crystal conducts best. That polarisation's ε₁ first rises through zero at 1.51 eV, but with an ε₂ of 17 that is too damped to count as a plasmon. The lowest zero that is sharp, or has little loss, is the plasmon at 12.83 eV.", "For light polarised in the direction in which the crystal conducts best, the ε₂ of the transitions between bands is already over 1 at 0.3 eV, the lowest energy that is looked at, so no onset is given. A clear window, in which it stays under 1 just above the plasmon, is looked for only where the plasmon lies under 5 eV.", "At 633 nm, by axis, ε is 0.53 + 28i nearly perpendicular to the bc plane, 3.4 + 17i at 7° from c and 6.5 + 20i along b. Depending on the polarisation, the reflectance runs from 48 to 59%, a contrast of 11 points.", "The absorption of a small sphere of it in water has no strong, clear peak between 0.5 and 5 eV, but rises to 63 μm² per μm³ by 5 eV. The sphere's plasmon needs ε₁ near −3.5 and a small ε₂.", "From 1.97 eV to 3.21 eV, ε₁ is negative for one polarisation and positive for another, and that is the widest of several such stretches. But to count as hyperbolic it has to be larger in size than ε₂ in both, and no such range is 0.05 eV wide. Within that stretch it comes nearest at 2.15 eV, where ε is −6.4 + 23i perpendicular to the bc plane and 5.4 + 19i along b."]}, "run_times": {"this_property": ["r²SCAN single point with independent-particle optics (10 atoms, 240 k-points, 120-point k-mesh for the optics, 152 bands, k·p interpolation between the k-points): 53 s on 16 vCPUs (AMD EPYC)."]}}